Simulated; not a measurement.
{"formula": "ScRuAl3", "space_group": "Pm-3m", "property": "optical response and colour of a metal", "method": {"name": "r²SCAN", "program": "dft", "known_error": "In our tests on 21 metals, its reflectance near 633 nm missed the measured one by 4 percentage points in the median, but by 19 to 28 in copper, TiN and AuAl₂, and in an earlier test by 38 in VN."}, "notes": ["The spectrum is that of independent particles, without local fields or spin–orbit coupling. The free electrons' damping isn't calculated, but taken as 0.1 eV. The transitions between bands are smeared by 0.1 eV, and their lifetimes, which would smooth peaks and dips, are left out.", "A reflectance is a flat surface's at normal incidence, and the colour is that of its mirror reflection in daylight. They and ε are means over polarisations. The film is free-standing and has that mean ε, and the sunlight is AM1.5G. The sphere is far smaller than the wavelength, and a value for a range is a mean over photon energy.", "The lowest plasmon is taken as the first energy at which ε₁ rises through zero with an ε₂ under 2, or under 5 if that zero is sharp. The strongest peak of energy loss can lie far higher. Over 8 eV ε₁ often grazes zero, so the plasmon can be many eV wide, and another zero could have counted. Its energy hasn't been tested against measurement."], "structure": {"cell": {"a": 6.231}, "sites": [["Sc", "3c", 0, 0.5, 0.5], ["Ru", "3d", 0.5, 0, 0], ["Al", "1b", 0.5, 0.5, 0.5], ["Al", "8g", 0.218, 0.218, 0.218]], "relaxed_in": "r²SCAN", "starting_structure": "a calculated one from the Alexandria database"}, "values": {"unscreened_plasma_energy_of_free_electrons_eV": 3.71, "lowest_plasmon_eV": 17.42, "interband_onset_eV": null, "reflectance_percent": {"450 nm": 48, "550 nm": 47, "633 nm": 54, "650 nm": 54}, "permittivity_at_633_nm": {"ε1": 1.8, "ε2": 22}, "interband_ε2": {"0.5 eV": 31, "0.75 eV": 17, "1 eV": 16, "1.25 eV": 16, "1.5 eV": 21, "2 eV": 21, "3 eV": 12, "5 eV": 9.7}, "colour_CIELAB": {"L*": 75, "a*": 4, "b*": 1, "C*": 4}, "sunlight_absorbed_by_an_opaque_piece_percent": 49, "daylight_through_a_10_nm_film_percent": 26, "absorption_of_a_small_sphere_in_water_um2_per_um3": {"400 to 700 nm": 15, "700 to 1350 nm": 5.3}, "mean_interband_ε2_from_800_to_2500_nm": 18}, "ground_state": {"method": "r²SCAN", "program": "dft", "energy_above_hull_meV_per_atom": 6, "magnetic_order": "none"}, "notes_on_the_results": {"notes": ["The mean ε₁ first rises through zero at 0.90 eV, but with an ε₂ of 16 that is too damped to count as a plasmon. The lowest zero that is sharp, or has little loss, is the plasmon at 17.42 eV.", "Up to 8 eV, the mean ε₂ of the transitions between bands has a local peak of 24 at 1.8 eV. It is already over 1 at 0.3 eV, the lowest energy that is looked at, so no onset is given. A clear window, in which it stays under 1 just above the plasmon, is looked for only where the plasmon lies under 5 eV.", "The absorption of a small sphere of it in water has no strong, clear peak between 0.5 and 5 eV, but rises to 47 μm² per μm³ by 5 eV. The sphere's plasmon needs ε₁ near −3.5 and a small ε₂."]}, "run_times": {"this_property": ["r²SCAN single point with independent-particle optics (15 atoms, 256 k-points, 159 bands, k·p interpolation between the k-points): 57 s on 4 vCPUs (AMD EPYC)."]}}